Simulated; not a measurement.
{"formula": "BiPdSbO6", "space_group": "P312", "property": "Pockels effect", "method": {"name": "r²SCAN perturbation theory for χ⁽²⁾, the Raman tensors, the Born charges and the vibrations at Γ, in a clamped cell at 0 K and at low optical frequency", "program": "The DFT code, with our own scripts for combining those by Veithen, Gonze and Ghosez's formula", "known_error": "In our tests on three crystals whose gaps in r²SCAN are under 1.5 eV, CdSe's r was 0.9 times the measured one, GaAs's 1.4 times, and CuCl's had the wrong sign."}, "notes": ["r is in Voigt's notation, with x along a and z along c. Symmetry gives the entries that aren't listed, and all change sign in the inverted crystal.", "Each largest value is over all polarisations of the light and directions of the field. The field's sense, which isn't given, is the one that makes r positive, and its parts' signs follow that.", "A field E changes the refractive index n by −n³rE/2.", "A direction in square brackets is a lattice vector's.", "The tests that give the known error had no compound of Bi.", "The values leave out spin–orbit coupling.", "The remaining notes are on the crystal's structure and ground state.", "In our tests on compounds of Rh, Ir, Pd, Pt or Au with oxygen or a halogen, the gap in r²SCAN was typically 30 to 50% narrower than HSE06's, which may itself be too wide.", "With spin–orbit coupling a gap in r²SCAN is usually too narrow, so it needn't be nearer the real one than the gap without."], "structure": {"cell": {"a": 5.238, "c": 4.995}, "sites": [["Bi", "1a", 0, 0, 0], ["Pd", "1d", "1/3", "2/3", 0.5], ["Sb", "1f", "2/3", "1/3", 0.5], ["O", "6l", -0.001, 0.364, 0.2809]], "relaxed_in": "r²SCAN", "starting_structure": "a calculated one, made by putting other elements into a structure from the Materials Project or the Crystallography Open Database and relaxing it with the learned potential PET-OMat"}, "values": {"largest_r_pm_per_V": 4.95, "largest_n3r_pm_per_V": 90.4, "largest_n3r_over_the_permittivity_along_the_field_pm_per_V": 4.59, "of_the_largest_r": {"light_polarised": "at θ = 59° from z and φ = 60° from x", "field": "along [1 −1 0]", "electrons_part_pm_per_V": 1.47, "ions_part_pm_per_V": 3.48, "clamped_permittivity_along_the_field": 19.7, "vibrations_that_give_most": [{"frequency_cm-1": 109, "part_pm_per_V": 2.2, "kinetic_energy": "61% on Bi, 14% on Pd, 13% on O and 13% on Sb"}, {"frequency_cm-1": 502, "part_pm_per_V": 0.73, "kinetic_energy": "76% on O and 22% on Pd"}]}, "r_pm_per_V": {"r22": -3.18, "r41": 2.97}, "electrons_parts_pm_per_V": {"r22": -2.0, "r41": 0.0}, "ions_parts_pm_per_V": {"r22": -1.18, "r41": 2.97}, "refractive_indices_for_light_polarised": {"across c": 2.669, "along c": 2.528}}, "ground_state": {"method": "r²SCAN", "program": "dft", "energy_above_hull_meV_per_atom": 0, "magnetic_order": "none"}, "notes_on_the_results": {"notes": ["The electrons' response keeps r²SCAN's own gap, which is about 1.4 eV on its k-mesh, though a mesh can miss the band edges. The cell is clamped, as above its acoustic resonances, so the part that a piezoelectric strain adds is left out.", "The product n³r is largest for about the same light and field as r.", "The ratio of n³r to the clamped permittivity along the field is largest for about the same light and field as r."]}, "run_times": {"this_property": ["r²SCAN DFPT Raman tensors and χ⁽²⁾ with their ground state (9 atoms, 5×5×5 k-mesh, 7×7×7 k-mesh for the density and further k-points of its own for the field's response): 51 s on 16 vCPUs (AMD EPYC).", "r²SCAN DFPT Γ-point phonons, permittivity and Born charges with their ground state (9 atoms, 150 k-points, further k-points of its own for the field's response): 29 s on 16 vCPUs (AMD EPYC).", "Together these used 21 vCPU-minutes."]}}